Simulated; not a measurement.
{"formula": "Mg8IrAu2", "space_group": "C2/m", "property": "orbital make-up of the electronic states", "method": {"name": "r²SCAN, with Löwdin's projections of the states", "program": "our DFT code", "known_error": "In our tests on 61 crystals, our DFT code and VASP agreed within 0.05 eV on a centre and 1 point on a share nine times in ten, but another choice of orbitals often changes a share by 10 to 60% of itself, and typically moves a centre by 0.1 eV, or by 0.3 for an early metal's d and 0.7 for a metal's p."}, "notes": ["Our DFT code projects the states on free atoms' orbitals, made orthogonal by Löwdin's method, and our own script averages over energy, so counts and shares are approximate.", "A shell's centre is the mean energy of the middle 80% of its filled states, over all its element's atoms, and its marks are the means around their 10% and 90% points. Its count includes its share of the bonds, so a formally empty shell has one too.", "Energies are from the Fermi level, and states are counted down to −12 eV. A shell may have gaps between its marks, so its centre is a mean and needn't be a level. Weight in a distant band can pull a mark far out, and the centre too.", "Densities of states are of both spins, and are converged to about 5%, except beside narrow peaks and in dips. Those at the Fermi level are averaged over about 0.1 eV, so beside a steep edge they take in its tail.", "These states are calculated without spin–orbit coupling, which would split Au 5d and Ir 5d."], "caution": "Some of these results are doubtful; see the notes after them.", "values": {"filled_shells": {"Ir 5d": {"electrons_per_atom": 8.8, "centre_eV": -2.29, "lower_mark_eV": -3.1, "upper_mark_eV": -1.2}, "Au 5d": {"electrons_per_atom": 9.8, "centre_eV": -5.25, "lower_mark_eV": -5.7, "upper_mark_eV": -4.7}}, "states_at_the_fermi_level_per_eV_per_atom": 0.35, "mean_states_per_eV_per_atom_in_ranges_from_the_fermi_level": {"−1.5 to 0 eV": 0.35, "−0.3 to 0 eV": 0.35, "0 to 0.3 eV": 0.35, "0 to 1.5 eV": 0.31}, "shares_at_the_fermi_level_percent": {"Ir 5d": 12, "Au 5d": 2, "the rest": 86}, "states_at_the_fermi_level_per_eV_per_atom_of_its_element": {"Ir 5d": 0.45, "Au 5d": 0.035}}, "structure": {"cell": {"a": 15.081, "b": 4.553, "c": 6.569, "beta": 112.65}, "sites": [["Mg", "4i", 0.1056, 0, 0.4304], ["Mg", "4i", 0.1622, 0, 0.9285], ["Mg", "4i", 0.3188, 0, 0.7502], ["Mg", "4i", 0.4778, 0, 0.2127], ["Ir", "2a", 0, 0, 0], ["Au", "4i", 0.3175, 0, 0.3243]], "relaxed_in": "r²SCAN", "starting_structure": "a calculated one from the Alexandria database"}, "ground_state": {"method": "r²SCAN", "program": "our DFT code", "energy_above_hull_meV_per_atom": 28, "magnetic_order": "none"}, "notes_on_the_results": {"notes": ["Within 1.5 eV of the Fermi level the density of states, per eV and atom and averaged over about 0.1 eV, is highest (0.40) at −1.00 eV. Within 1.5 eV of the Fermi level it is lowest (0.26) at the upper end of that range.", "The rest of the states lies in shells that aren't named, such as most elements' outer s, or in no orbital, as between the atoms. At the Fermi level it is so large that the named shells are a poor description. Most metals' empty p shells aren't projected on, so their neighbours' counts and shares take in part of that weight."]}, "run_times": {"this_property": ["Our DFT code, r²SCAN single point with density of states (11 atoms, 384 k-points, 2,475-point k-mesh for the density of states): 54 s on 16 vCPUs (AMD EPYC)."]}}